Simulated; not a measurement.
{"fragment": "SiCH3", "formula": "SiCH3", "face": "CsCl-type RuSi(110)", "about": "Part of a network of reactions for the thermal atomic layer deposition of RuSi on itself. The slab was cut from the crystal at rev-vdW-DF2's lattice (a = 2.931 Å), and is 6.3 Å thick, with its lowest 50% of atoms held and Ru and Si outermost. In rev-vdW-DF2 it had the lowest surface energy of 8 endings of 5 low-index faces that aren't polar, each in its smallest cell, at chemical potentials midway between those of the film's equilibria with its two neighbouring solids. In rev-vdW-DF2's tests of this slab with Cl, CO and an adatom, a finer k-mesh than the energies' moved an energy of adsorption by up to 0.03 eV (1.5%), a wider cell (where the site was the same) by 0.02 eV (1.1%), and more held layers by 0.04 eV (2.2%), where the percentages are of those energies' mean size. The film is taken to be this form of the crystal, though it may grow in another, or be amorphous.", "method": "Plane-wave PAW DFT. rev-vdW-DF2 made the structures and vibrations, from starts that learned potentials proposed, and r²SCAN+rVV10, optB88-vdW and RPBE are single points on those structures. optB88-vdW is close kin to rev-vdW-DF2, so their agreement shows little, and RPBE has no dispersion, so it binds large fragments too weakly. A star marks what is adsorbed. Each fragment is alone in its cell on a clean face, where a film that grows is crowded and rough. Energies are electronic, with no zero-point energy unless they say so. The slab is Ru32Si32, with its lowest 32 atoms held, in a cell of 0.97 nm² by 22.5 Å, with a dipole correction. Its k-mesh is 2×2 shifted for structures and 3×3 for energies, which are extrapolated from a Gaussian smearing of 0.2 eV. Each energy had a search for lower electronic states. rev-vdW-DF2's also tested for a magnet, and the other methods have spin only where it found one. Free molecules and solids were relaxed in rev-vdW-DF2 too, in cells and meshes of their own, and each method has one cutoff for them and the slab. Atoms count as bonded within 1.22 times the sum of their covalent radii plus 0.1 Å, and hollows of different stacking aren't told apart. Wavenumbers are with the slab held still, so by the reduced mass the stretch of a bond to one of its atoms is too low, by up to about half where that atom is much the lighter.", "search": "The learned potential PET-MAD relaxed 40 starts, which were made by docking it at random sites. It then tried 16 changes to the lowest. Another learned potential relaxed 96 more starts. DFT relaxed 2 of the proposed structures.", "known_errors": ["Against 9 binding energies of H, O and small molecules on Ru, Rh and Ir, derived from measurements, the mean absolute error was 0.33 eV (29% of the mean size) in rev-vdW-DF2, 0.49 (43%) in r²SCAN+rVV10, 0.33 (29%) in optB88-vdW and 0.29 (25%) in RPBE. In rev-vdW-DF2, all of them were too strong. RPBE's error is mostly that of NH₃ and two alkanes, which it binds too weakly or not at all. In rev-vdW-DF2, 7 differences between them of over 0.2 eV (0.61 on average) were 25% off, and 100% had the right sign. So rev-vdW-DF2 missed our pass mark (0.2 eV and 25%, with differences under 50% off and 85% right in sign). Trends between faces are barely tested. No measured case had a halogen, a precursor or a large ligand, or was on Mo or a compound.", "A random 75 early fragments were searched again, about three times as hard and from another seed. In rev-vdW-DF2 that found a state over 0.1 eV lower (3% of a mean formation energy) in 6 of them, by at most 0.8 eV. The larger ones among them had had about 50 to 65 starts on PET-MAD, where later ones have 112."], "formation_energy_eV": {"reaction": "CH4(g) + SiH4(g) → SiCH3* + 2.5 H2(g)", "rev-vdW-DF2": -0.45, "r²SCAN+rVV10": -0.44, "optB88-vdW": -0.3, "RPBE": 0.09, "range": "0.54 eV, 169% of their mean size (0.15 eV without RPBE)", "signs": "differ, but only by RPBE's"}, "in_rev-vdW-DF2": {"bonded": "Si to 2 Ru and 1 Si", "bonds_to_the_slab_Å": {"Si5–Ru(s)": [2.32, 2.32], "Si5–Si(s)": [2.62]}, "own_bonds_Å": {"C1–H2": 1.1, "C1–H3": 1.1, "C1–H4": 1.1, "C1–Si5": 1.87}, "bader_charge_e": 0.58, "bader_charges_e": {"C1": -0.74, "H2": 0.04, "H3": 0.04, "H4": 0.04, "Si5": 1.19}, "work_function_eV": {"clean": 5.14, "with_it": 4.44}, "d_band_centre_of_the_bonded_atoms_when_clean_eV": -1.33, "largest_move_of_a_slab_atom_Å": 0.13, "wavenumbers_cm-1": "37 57 95 147 248 287 683 718 724 1208 1381 1386 2936 3016 3036", "poses_and_their_eV_above_it_on_the_structures_mesh": [["Si to 2 Ru and 1 Si", 0.0], ["Si to 2 Ru and 2 Si", 0.33]], "structure_Å": "C1 0.00 0.00 3.56; H2 0.97 0.42 3.88; H3 -0.81 0.58 4.04; H4 -0.08 -1.05 3.88; Si5 -0.20 0.14 1.71; Si(s) 1.39 -0.98 -0.05; Ru(s) -1.26 -0.90 -0.07; Ru(s) 0.42 1.49 -0.07"}, "run_times": ["a search for a fragment's poses with the learned potential PET-MAD (69 atoms): 155 s on 16 vCPUs (AMD EPYC).", "relaxations with a learned potential, and not DFT (69 atoms): 11 s on one shared H100.", "rev-vdW-DF2 relaxation of a slab, 3 runs (64 to 69 atoms): 22 to 174 s each on 16 vCPUs (AMD EPYC).", "rev-vdW-DF2 single point on a slab, with a search for lower electronic states, 3 runs (64 to 69 atoms): 13 to 180 s each on 16 vCPUs (AMD EPYC).", "r²SCAN+rVV10 single point on a slab, with a search for lower electronic states, 2 runs (64 to 69 atoms): 57 to 160 s each on 16 vCPUs (AMD EPYC).", "optB88-vdW single point on a slab, with a search for lower electronic states, 2 runs (64 to 69 atoms): 25 to 39 s each on 16 vCPUs (AMD EPYC).", "RPBE single point on a slab, with a search for lower electronic states, 2 runs (64 to 69 atoms): 15 to 39 s each on 16 vCPUs (AMD EPYC).", "rev-vdW-DF2 force constants of an adsorbate by finite differences in the DFT code (69 atoms): 414 s on 16 vCPUs (AMD EPYC)."]}